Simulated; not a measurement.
{"formula": "BaMnO3", "space_group": "P6_3/mmc", "property": "surface energy and band edges", "of": {"face": "(1 0 -1 0)", "termination": "Ba, with O at 0.18 Å beneath it as cut"}, "method": {"name": "r²SCAN+U (U = 1.7 eV on Mn) on a slab, with HSE06 for the band edges that are marked so", "program": "dft", "known_error": "Magnets with a gap are untested, and on ten faces of other crystals ionisation energies were on average 0.8 eV too low in r²SCAN and 0.4 eV off in HSE06, and up to 1.7 and 1.1 too low. No slab in those tests had a U."}, "notes": ["The slab was started in the crystal's magnetic order, and no other was tried at the face.", "The moments are sizes, for each element's outermost atoms, however deep those lie. Each is within a sphere whose radius is about 0.4 of its atom's shortest bond, so a change in that bond at the face changes the value by that alone.", "The cut breaks 28.9 Ba–O (2.86 to 3.04 Å) bonds per nm², for the two new faces together.", "With a U, the d or f electrons at a face may have several states, and no other was sought.", "The slab is bare and stoichiometric. A learned potential (PET-OMat) chose its cut and starting positions, from which r²SCAN+U relaxed it, with its middle held. A reconstruction may have been missed.", "The remaining notes are on the crystal's structure and ground state.", "In our tests on oxides, the gap in r²SCAN with a U missed measured ones by 0.5 eV on average, and was about as often too wide as too narrow.", "r²SCAN+U can choose the wrong magnetic order, or give one to a crystal that really has none."], "caution": "Some of these results are doubtful; see the notes after them.", "structure": {"cell": {"a": 5.715, "c": 4.842}, "sites": [["Ba", "2c", "1/3", "2/3", 0.25], ["Mn", "2a", 0, 0, 0], ["O", "6h", 0.8517, 0.7034, 0.25]], "relaxed_in": "r²SCAN+U (U = 1.7 eV on Mn)", "starting_structure": "a measured one from the Crystallography Open Database", "slab": {"atoms": 60, "thickness_A": 29.7, "surface_cell": {"a": 4.84, "b": 5.72, "gamma": 90.0}}}, "values": {"surface_energy_J_per_m2": 0.65, "ionisation_energy_eV": 4.47, "electron_affinity_eV": 1.73, "ionisation_energy_hse06_eV": 5.26, "electron_affinity_hse06_eV": 1.37, "gap_at_face_eV": 2.75, "tensile_surface_stress_averaged_over_directions_N_per_m": 0.9, "outer_atoms_move_out_from_slab_middle_A": {"Ba": -0.23}, "moment_within_spheres_of_topmost_atoms_μB": {"Mn": 2.52}, "their_moment_within_spheres_in_the_crystal_μB": {"Mn": 2.54}}, "ground_state": {"method": "r²SCAN+U", "program": "dft", "energy_above_hull_meV_per_atom": 0, "magnetic_order": "antiferromagnetic"}, "notes_on_the_results": {"notes": ["Relaxed in a learned potential, the crystal itself gains a little by distorting, which may have lowered this surface energy by up to 0.04 J/m²."]}, "run_times": {"this_property": ["The learned potential PET-OMat, first guess at the structure, which DFT may not use (20 atoms): 11 s on 4 vCPUs (Intel Xeon).", "The learned potential PET-OMat, screening and relaxations of candidate slabs, 4 runs: from 2.5 min (at most 96 atoms, 1 face) to 12 min (at most 200 atoms, 5 faces) on 16 vCPUs (AMD EPYC), summing to 22 min.", "r²SCAN+U relaxation in a fixed cell, 6 runs (spin-polarised, cell with vacuum): from 32 s (40 atoms, 8 k-points, 4 steps) to 4.1 min (100 atoms, 8 k-points, 5 steps) on 16 vCPUs (AMD EPYC), summing to 9.7 min.", "r²SCAN+U single point, 9 runs (spin-polarised, cell with vacuum): from 21 s (40 atoms, 9 k-points) to 3.5 min (100 atoms, 10 k-points) on 16 vCPUs (AMD EPYC), summing to 10 min.", "r²SCAN+U single point, 3 runs (20 atoms, spin-polarised): from 26 s (75 k-points) to 32 s (70 k-points) on 4 vCPUs (AMD EPYC), summing to 87 s.", "r²SCAN+U single point with band energies, 3 runs (spin-polarised, cell with vacuum): from 1.9 min (60 atoms, 15 k-points, bands at 18 k-points) to 8.0 min (100 atoms, 10 k-points, bands at 18 k-points) on 16 vCPUs (AMD EPYC), summing to 13 min.", "r²SCAN+U single point with band energies (20 atoms, 32 k-points, bands at 1 k-point, spin-polarised): 27 s on 4 vCPUs (AMD EPYC).", "HSE06 single point (20 atoms, 32 k-points, spin-polarised): 21 s on 16 vCPUs (AMD EPYC).", "HSE06 single point, 3 runs (spin-polarised, cell with vacuum): from 32 min (40 atoms, 6 k-points) to 51 min (60 atoms, 3 k-points) on 16 vCPUs (AMD EPYC), summing to 2.1 h.", "Together these used 48 vCPU-hours.", "These runs were for 3 cuts of its faces together."]}}